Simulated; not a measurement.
{"formula": "LuCuSeS", "space_group": "P3m1", "property": "band gap", "method": {"name": "HSE06, without phonons or spin–orbit coupling, but for the values that name the coupling", "program": "dft", "known_error": "In our tests on 80 compounds of Cu or Ag, HSE06 missed the measured gap by 0.35 eV on average, and was usually too narrow."}, "structure": {"cell": {"a": 3.961, "c": 6.172}, "sites": [["Lu", "1a", 0, 0, 0], ["Cu", "1b", "1/3", "2/3", 0.4179], ["Se", "1c", "2/3", "1/3", 0.2802], ["S", "1b", "1/3", "2/3", 0.7857]], "relaxed_in": "r²SCAN", "starting_structure": "a calculated one, made by putting other elements into a structure from the Materials Project or the Crystallography Open Database and relaxing it with the learned potential PET-OMat"}, "values": {"band_gap_eV": 2.27, "gap_type": "indirect", "valence_top_at": "Γ", "conduction_bottom_at": "L", "least_direct_gap_eV": 2.77, "least_direct_gap_at": "Γ", "band_gap_with_spin_orbit_eV": 2.22}, "ground_state": {"method": "r²SCAN", "program": "dft", "energy_above_hull_meV_per_atom": 8, "band_gap_eV": 1.53, "magnetic_order": "none"}, "notes_on_the_results": {"notes": ["The gap with spin–orbit coupling is HSE06's, less the 0.05 eV that the coupling takes from the gap in r²SCAN on this structure."]}, "run_times": {"this_property": ["HSE06 single point with band energies (4 atoms, 144 k-points, bands at 2 k-points): 28 s on 16 vCPUs (Intel Xeon).", "r²SCAN+SOC single point with band energies (4 atoms, 144 k-points, with a search for the band edges over many further k-points): 7 s on 16 vCPUs (AMD EPYC).", "Together these used 9.3 vCPU-minutes.", "Of these, the runs added for a study of the band edges with spin–orbit coupling (methods run: r²SCAN+SOC) used 1.9 vCPU-minutes.", "A calculation may also rest on runs that weren't added for it."]}}